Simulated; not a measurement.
{"formula": "Sr10Cu5WMo4O30", "space_group": "C2/m", "property": "Bader charges", "method": {"name": "r²SCAN+U (U = 3 eV on Cu, 3 eV on W and 2.7 eV on Mo), with Bader's analysis of the density", "program": "our DFT code", "known_error": "In our tests on over 100 crystals, our DFT code's and VASP's mean charges of an element differed by 0.01 e in the median, and by about 0.3 e at most, in perchlorates, where our DFT code's match a calculation with all the electrons."}, "notes": ["Sites are numbered by element in the order of the structure's list, and are given only where an element's atoms differ by 0.05 e or more.", "A Bader charge is not an oxidation state: in a salt it's usually smaller, and in an alloy it also counts how the atoms share the space.", "Our own script averages the atoms' charges, and gives any maximum of the density on a bond between two like atoms of a non-metal or metalloid to those atoms.", "The values leave out spin–orbit coupling.", "The remaining notes are on the crystal's structure and ground state.", "In our tests on ten oxides and oxychlorides of divalent Cu, the gap in r²SCAN with a U missed measured ones by 0.4 eV on average, and was from 1.0 too narrow to 0.4 too wide.", "r²SCAN+U can choose the wrong magnetic order, or give one to a crystal that really has none."], "structure": {"cell": {"a": 7.639, "b": 8.478, "c": 19.473, "beta": 101.31}, "sites": [["Sr", "4g", 0, 0.2499, 0], ["Sr", "8j", 0.0999, 0.2499, 0.1998], ["Sr", "8j", 0.1997, 0.2499, 0.3994], ["Cu", "2c", 0, 0, 0.5], ["Cu", "4i", 0.2, 0, 0.9001], ["Cu", "4i", 0.3999, 0, 0.2998], ["W", "2d", 0, 0.5, 0.5], ["Mo", "4i", 0.1002, 0, 0.7002], ["Mo", "4i", 0.3, 0, 0.0999], ["O", "4h", 0, 0.274, 0.5], ["O", "4i", 0.0446, 0, 0.0813], ["O", "4i", 0.0973, 0, 0.6018], ["O", "4i", 0.1029, 0, 0.7986], ["O", "4i", 0.1553, 0, 0.3183], ["O", "4i", 0.2443, 0, 0.4811], ["O", "4i", 0.2973, 0, 0.0015], ["O", "4i", 0.3027, 0, 0.1983], ["O", "4i", 0.3556, 0, 0.7188], ["O", "4i", 0.4447, 0, 0.8815], ["O", "4i", 0.4977, 0, 0.4014], ["O", "8j", 0.1001, 0.2258, 0.7002], ["O", "8j", 0.2001, 0.2743, 0.9001]], "relaxed_in": "r²SCAN+U (U = 3 eV on Cu, 3 eV on W and 2.7 eV on Mo)", "starting_structure": "a calculated one from the Materials Project"}, "values": {"mean_charges_e": {"Sr": 1.65, "Cu": 1.28, "W": 3.16, "Mo": 2.88, "O": -1.25}, "charges_of_unlike_sites_e": {"O1": -1.32, "O2": -1.22, "O3": -1.22, "O4": -1.22, "O5": -1.22, "O6": -1.27, "O7": -1.22, "O8": -1.22, "O9": -1.22, "O10": -1.22, "O11": -1.27, "O12": -1.28, "O13": -1.28}, "mean_basin_volumes_Å3": {"Sr": 15.8, "Cu": 8.7, "W": 8.3, "Mo": 8.2, "O": 12.5}}, "ground_state": {"method": "r²SCAN+U", "program": "our DFT code", "energy_above_hull_meV_per_atom": 31, "magnetic_order": "antiferromagnetic"}, "run_times": {"this_property": ["Our DFT code, r²SCAN+U single point with Bader charges (100 atoms, 36 k-points, spin-polarised): 5.7 min on 32 vCPUs (Intel Xeon)."]}}